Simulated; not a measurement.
{"material": "amorphous Si₃₃Se₆₇", "nominal_atomic_percent": {"Se": 67.0, "Si": 33.0}, "how_its_cells_were_made": "A learned potential (a NEP) cooled 6 melts of about 100 atoms (starting temperature 1200 K) at 0.7 K/ps, under 0.3 GPa, and another, PET-MAD, annealed them. VASP, in r²SCAN+rVV10 without spin, then relaxed each glass's atoms and volume at 0 K. The melts were cooled under a load, which was chosen to bring six trial glasses near their measured densities. So fast a quench leaves more disorder than a real glass has, and the composition may really crystallise or unmix.", "cell": "Number 6 of 6. One cell's values scatter about the glass's.", "atoms_in_the_cell": {"Se": 67, "Si": 33}, "structure": {"method": "A learned potential's quench, last relaxed in r²SCAN+rVV10 by our DFT code.", "cubic_cell_side_angstrom": 14.907, "positions_angstrom": {"Se": [[14.74, 12.97, 9.96], [5.21, 12.55, 4.26], [5.37, 14.66, 11.89], [3.22, 11.23, 1.32], [4.99, 11.06, 13.21], [12.49, 4.06, 3.88], [11.09, 2.19, 6.65], [13.98, 8.11, 4.93], [12.11, 9.47, 7.4], [13.24, 8.88, 1.44], [11.95, 13.3, 7.27], [5.27, 13.98, 0.67], [10.43, 3.99, 0.93], [12.8, 11.1, 13.4], [5.82, 1.64, 7.13], [7.23, 4.61, 13.27], [3.89, 4.0, 0.21], [12.07, 5.99, 13.0], [7.24, 11.46, 10.69], [5.89, 12.91, 7.41], [10.23, 7.02, 3.37], [8.02, 14.9, 4.9], [2.65, 8.25, 10.48], [1.02, 6.76, 13.08], [2.45, 9.91, 4.45], [11.93, 0.6, 10.17], [11.96, 4.19, 9.77], [13.79, 7.44, 9.94], [7.29, 9.49, 5.37], [8.09, 3.47, 9.57], [10.53, 2.52, 12.71], [11.34, 12.36, 1.38], [2.71, 3.23, 6.96], [9.97, 13.81, 13.04], [5.59, 8.18, 4.37], [7.31, 7.1, 10.38], [6.42, 5.81, 1.85], [14.14, 11.58, 4.94], [2.09, 13.62, 13.51], [2.62, 6.95, 6.74], [3.41, 12.35, 10.16], [0.77, 10.04, 7.87], [2.01, 1.02, 10.68], [1.08, 1.53, 4.39], [4.64, 3.14, 3.84], [4.56, 9.66, 7.7], [9.06, 12.72, 4.64], [10.0, 8.99, 0.13], [8.92, 10.75, 7.78], [13.24, 14.82, 13.77], [8.68, 14.51, 8.74], [10.71, 10.21, 3.95], [1.35, 4.94, 3.67], [14.0, 4.97, 6.88], [3.06, 6.45, 3.05], [11.4, 11.67, 10.32], [10.19, 5.57, 6.6], [6.25, 5.27, 7.1], [14.48, 1.48, 8.05], [4.68, 4.8, 10.54], [14.33, 3.24, 12.61], [2.24, 14.28, 7.27], [1.1, 4.77, 9.77], [8.66, 3.52, 3.9], [4.96, 7.27, 13.49], [7.08, 10.86, 1.85], [14.11, 5.15, 0.92]], "Si": [[11.9, 5.62, 0.45], [1.39, 1.39, 6.64], [3.16, 14.16, 11.55], [13.88, 5.29, 9.13], [11.5, 0.43, 12.39], [11.08, 11.35, 8.09], [6.02, 6.03, 11.92], [12.56, 13.41, 9.46], [7.2, 14.73, 7.0], [11.3, 7.66, 1.44], [5.2, 12.15, 2.04], [7.2, 11.42, 4.07], [3.85, 12.56, 14.5], [4.43, 4.78, 2.28], [2.53, 3.28, 4.7], [11.84, 10.35, 0.41], [0.88, 14.78, 9.04], [6.58, 5.19, 9.34], [11.98, 4.24, 6.12], [0.92, 6.82, 10.76], [10.44, 4.73, 3.11], [2.55, 8.69, 8.23], [9.28, 3.5, 6.11], [14.31, 5.3, 13.59], [3.84, 8.66, 5.76], [12.52, 9.93, 5.15], [5.34, 12.42, 11.42], [12.23, 3.81, 11.98], [7.36, 3.27, 7.41], [5.64, 5.41, 14.67], [7.71, 12.45, 8.69], [11.85, 13.03, 14.17], [0.48, 9.8, 5.59]]}}, "density": {"method": "The volume that VASP's r²SCAN+rVV10 gave after the learned potential's quench.", "known_error": "It was about 4% under the measured density in 32 chalcogenide glasses and films.", "g_per_cm3": 3.12}, "thermal_conductivity": {"method": "Calculated by the harmonic theory of Allen and Feldman, in r²SCAN+rVV10 without spin, by our plane-wave PAW DFT code. That relaxed the cell's atoms again at its volume, to 0.003 eV/Å, and found its force constants by perturbation theory, at 300 eV and Γ. They were interpolated to 4×4×4 wavevectors, with the long-ranged forces of the Born charges. A mode's diffusivity sums its couplings to the others by the heat flux, and we gave that sum's delta function a Gaussian's standard deviation of 0.5 meV, which is four spacings of the lower half of the modes. The modes have Bose–Einstein statistics, and the structure is frozen at every temperature. Anharmonicity, the long free paths of sound waves, any electrons' heat and a film's interfaces are left out.", "known_error": "It usually reads low, and it failed its check on changes. For about 35 chalcogenide glasses and films at room temperature, it gave a median of about 0.75 of the measured value, and 0.6 to 1.15 for eight in ten. Most bulk selenides read about 0.7, as did Ge₂Sb₂Te₅, the best-measured film, while one laboratory's films and two Te-rich glasses mostly read high. It followed the changes among bulk Ge–Ga–Se glasses, but among like tellurides it did worse than assuming none. Other temperatures are unchecked, and many such glasses soften or crystallise below 600 K.", "at_300_k_w_per_m_k": 0.161, "along_x_y_and_z_at_300_k_w_per_m_k": [0.123, 0.127, 0.232], "by_temperature_w_per_m_k": {"100 K": 0.125, "150 K": 0.14, "200 K": 0.15, "250 K": 0.157, "300 K": 0.161, "400 K": 0.166, "500 K": 0.168, "600 K": 0.17}}, "dielectric_response": {"method": "Perturbation theory in r²SCAN+rVV10 by our DFT code, on one shifted k-point, with the ions' part from the harmonic modes at Γ. One soft mode can dominate that part in a cell.", "known_error": "These weren't checked against measurements, and defect levels in a quenched cell's gap can inflate them. In 99 chalcogenide cells the electronic constant was a median 6% above that of a method in VASP, and the static one 9%.", "electronic_dielectric_constant": 4.36, "static_dielectric_constant": 5.78, "mean_born_charges_e": {"Se": -1.04, "Si": 2.11}}, "run_times": ["r²SCAN+rVV10 relaxation, perturbation theory with a field and Allen–Feldman sums in our DFT code (100 atoms): 1,198 s on 16 vCPUs (AMD EPYC)."]}